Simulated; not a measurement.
{"formula": "BaCaPd2As2", "space_group": "P-3m1", "property": "orbital make-up of the electronic states", "method": {"name": "r²SCAN, with Löwdin's projections of the states", "program": "our DFT code", "known_error": "In our tests on 61 crystals, our DFT code and VASP agreed within 0.05 eV on a centre and 1 point on a share nine times in ten, but another choice of orbitals often changes a share by 10 to 60% of itself, and typically moves a centre by 0.1 eV, or by 0.3 for an early metal's d and 0.7 for a metal's p."}, "notes": ["Our DFT code projects the states on free atoms' orbitals, made orthogonal by Löwdin's method, and our own script averages over energy, so counts and shares are approximate.", "A shell's centre is the mean energy of the middle 80% of its filled states, over all its element's atoms, and its marks are the means around their 10% and 90% points. Its count includes its share of the bonds, so a formally empty shell has one too.", "Energies are from the Fermi level, and states are counted down to −12 eV, or −17 for Ba 5p, As 4s and As 4p. A shell may have gaps between its marks, so its centre is a mean and needn't be a level. Weight in a distant band can pull a mark far out, and the centre too.", "Densities of states are of both spins, and are converged to about 5%, except beside narrow peaks and in dips. Those at the Fermi level are averaged over about 0.1 eV, so beside a steep edge they take in its tail.", "The rest of the states lies in shells that aren't named, such as most elements' outer s, or in no orbital, as between the atoms. Most metals' empty p shells aren't projected on, so their neighbours' counts and shares take in part of that weight.", "The empty d shells of Ba and Ca are projected on for the shares, and not for the counts.", "The d shells of Ba and Ca are wide enough to take in part of the neighbours' states, so their weight at the Fermi level can be too high.", "These states are calculated without spin–orbit coupling, which would split Ba 5p."], "values": {"filled_shells": {"Ba 5p": {"electrons_per_atom": 6.0, "centre_eV": -13.22, "lower_mark_eV": -13.5, "upper_mark_eV": -12.4}, "Pd 4d": {"electrons_per_atom": 9.4, "centre_eV": -2.8, "lower_mark_eV": -4.3, "upper_mark_eV": -1.2}, "As 4s": {"electrons_per_atom": 1.7, "centre_eV": -10.67, "lower_mark_eV": -11.3, "upper_mark_eV": -6.9}, "As 4p": {"electrons_per_atom": 4.2, "centre_eV": -2.48, "lower_mark_eV": -4.5, "upper_mark_eV": -0.3}}, "states_at_the_fermi_level_per_eV_per_atom": 0.66, "mean_states_per_eV_per_atom_in_ranges_from_the_fermi_level": {"−1.5 to 0 eV": 0.74, "−0.3 to 0 eV": 0.89, "0 to 0.3 eV": 0.38, "0 to 1.5 eV": 0.24}, "shares_at_the_fermi_level_percent": {"As 4p": 50, "Pd 4d": 30, "Ba 5d": 8, "Ca 3d": 7, "As 4s": 1, "the rest": 5}, "states_at_the_fermi_level_per_eV_per_atom_of_its_element": {"Ba 5d": 0.3, "Ca 3d": 0.28, "Pd 4d": 0.58, "As 4s": 0.021, "As 4p": 0.98}}, "structure": {"cell": {"a": 4.294, "c": 8.896}, "sites": [["Ba", "1a", 0, 0, 0], ["Ca", "1b", 0, 0, 0.5], ["Pd", "2d", "1/3", "2/3", 0.2757], ["As", "2d", "1/3", "2/3", 0.7308]], "relaxed_in": "r²SCAN", "starting_structure": "a calculated one from the Alexandria database"}, "ground_state": {"method": "r²SCAN", "program": "our DFT code", "energy_above_hull_meV_per_atom": 7, "magnetic_order": "none"}, "notes_on_the_results": {"notes": ["Within 1.5 eV of the Fermi level the density of states, per eV and atom and averaged over about 0.1 eV, is highest (1.06) at −0.50 eV. It stays above half of that from −0.68 to +0.08 eV. Within 1.5 eV of the Fermi level it is lowest (0.16) at +1.10 eV."]}, "run_times": {"this_property": ["Our DFT code, r²SCAN single point with density of states, 2 runs (6 atoms, 400 k-points, 2,592-point k-mesh for the density of states): 12 to 15 s each on 16 vCPUs (AMD EPYC).", "Of these, the runs added for the analysis of the shells (methods run: r²SCAN) used 4.0 vCPU-minutes.", "Of these, the runs added for the analysis of the Fermi level (methods run: r²SCAN) used 3.2 vCPU-minutes.", "A calculation may also rest on runs that weren't added for it."]}}